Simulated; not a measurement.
{"property": "formation energy and charge levels of a defect in a 2D semiconductor or insulator", "host": "monolayer WS₂ (2H)", "formula": "WS2", "defect": "Zr on a site of W beside a vacancy on a site of S", "symbol": "Zr_W–v_S", "series": ["Atoms on a site of W, beside a vacancy on a site of S, in monolayer WS₂, with what is put in changing", "Monolayers with Zr on the site of a cation beside a vacancy on the site of an anion, with the host changing"], "method": "Plane-wave PAW DFT in our DFT code, on a free-standing monolayer that repeats only in its plane, with no symmetry and no vibrations. r²SCAN+rVV10 made 65 rough relaxations in a cell of 48 sites at one k-point, from different sites, remade bonds, random moves and net spins, and from the lowest neutral shapes among 120 relaxations in the learned potential PET-MAD and in another. r²SCAN+rVV10 relaxed the lowest few at each charge in the main cell of 108 sites at Γ, and HSE06, which has no dispersion here, relaxed the lowest few of those, and each charge's shape at the next. r²SCAN+rVV10 also tried HSE06's lowest. rev-vdW-DF2 relaxed only r²SCAN+rVV10's lowest, or failing that HSE06's. Each of these three functionals has its own lattice, which is held. Forces were brought under 0.025 eV/Å. The charges from −2 to +2 were tried. The screened hybrid is a single point on HSE06's structure. It is r²SCAN with a share of exact exchange that follows the sheet's calculated screening, from 7% at short range to 100% at long range. Spin–orbit coupling is only in the values that name it, which are single points with any moment along the normal. Each listed charge's lowest state in the main cell was tested by our DFT code's search for lower electronic states. A charged cell is corrected to a lone defect by our own form of the dielectric-slab correction (after Komsa and others, Phys. Rev. X 4, 031044), with r²SCAN+rVV10's static polarisabilities and the far atoms' potentials.", "lab_check_and_known_error": "This kind missed its lab check for levels, sites and ionisation energies, and passed it for the type of doping. The levels were measured by tunnelling in Mo and W dichalcogenides on substrates, while these sheets are free, and are themselves uncertain by 0.1 to 0.35 eV. With spin–orbit shifts added, HSE06's one-electron levels missed 21 measured depths by 0.30 eV on average (14% of the gap, against a mark of 10%), mostly by being shallower, and ordered 87% of clearly different pairs rightly. Its charge transition levels missed 12 by 0.29 eV (15%), the screened hybrid's by 0.27 (14%), and both ordered only 55% rightly. HSE06 had the measured type of doping in 24 of 26 cases, and the site, shape or spin in 10 of 14, some of them measured on thicker crystals, and two hosts' ionisation energies missed by 3% on average. Before doubtful measurements were set aside those were 25 of 29, 10 of 15 and, for three hosts, 6%. No formation energy was checked against a measurement. In r²SCAN+rVV10, and mostly in Mo and W dichalcogenides, a cell about twice as large moved formation energies and levels by 0.02 eV on average (under 1% of the mean energy or gap), though a shallow carrier's can move by 0.2. In that functional VASP repeated 49 formation energies to 0.02 eV on average (0.7% of their mean size), and 99 levels to under 0.01 eV (0.3% of the gap). In 59 cases from across this kind, a search with three times the starts found an HSE06 state that was over 0.1 eV lower (4% of a typical gap) at 10 of 195 charges, by up to 0.85 eV, though at none in a Mo or W dichalcogenide.", "definitions": "A defect counts as named while its guests stay near their sites and no other atom leaves its own by most of a bond. Other defects of the same atoms, such as swaps, weren't searched in full. Charge transition levels are thermodynamic, between the lowest shapes and spins found at each charge, and include the weakly screened energy of charging a sheet in vacuum. Of the band gaps, only the screened hybrid's and G₀W₀'s have that energy too, so a level just beyond another method's edge (a negative depth) can be inside a free sheet's gap. The screened hybrid's depths can be a few tenths of an eV too large, as its gap is mostly wider than G₀W₀'s and lacks spin–orbit coupling. A substrate or a dielectric would narrow the gap, and make donors and acceptors shallower. A carrier spreads over the cell if its mean weight on the outer half of the atoms is over 60% of that on all. A charge that is only such a carrier isn't counted, and a method that doesn't hold a charge has no value for its levels. A defect that is positive at mid-gap acts as a donor, and one that is negative as an acceptor, while a neutral one may still be a deep trap. There two charges are given where a level lies within 0.1 eV, and a neutral defect's spread carrier counts as given up. The screening length is 2π times the in-plane polarisability. One-electron levels are Kohn–Sham eigenvalues above that method's valence band, aligned by the far atoms with no charge correction. They're among the ten bands on either side of the last filled one, less those that spread over the cell. Without spin or spin–orbit coupling each holds two electrons. HSE06's solid reservoirs have r²SCAN+rVV10's cells, which are scaled to its own minimum unless they hold layers, chains or molecules. In a limit that is rich in one of the host's elements, the monolayer sets the other's, and no further compound is considered. A method in which the monolayer is unstable against its elements has no such limits. Heights count from the bent sheet, and nearest atoms are in Å from the defect's middle, with z along the normal. Moments are Hirshfeld's. A small v is a vacancy.", "notes": ["Zr_W–v_S(+1) has another spin within 0.05 eV in HSE06, so its spin is undecided.", "Zr_W–v_S(0) has another spin within 0.05 eV in HSE06, so its spin is undecided.", "In HSE06 the level to the charge +2 lies well inside the valence band, and isn't listed."], "host_values": {"lattice_constants_Å": {"HSE06": [3.159], "r²SCAN+rVV10": [3.17], "rev-vdW-DF2": [3.173]}, "bonds_in_HSE06_Å": {"W–S": [2.4]}, "band_gap_eV": {"HSE06": 2.36, "screened hybrid": 2.93, "r²SCAN+rVV10": 1.97, "rev-vdW-DF2": 1.86, "r²SCAN+rVV10 with spin–orbit coupling": 1.71, "G₀W₀ from r²SCAN, on HSE06's structure": 2.7}, "valence_band_from_the_vacuum_eV": {"HSE06": -6.11, "screened hybrid": -6.43, "r²SCAN+rVV10": -5.95, "rev-vdW-DF2": -5.93, "r²SCAN+rVV10 with spin–orbit coupling": -5.72}, "static_screening_length_in_r²SCAN+rVV10_Å": 37.7, "formation_energy_eV_per_formula_unit": {"HSE06": -2.74, "r²SCAN+rVV10": -2.55, "rev-vdW-DF2": -2.49}}, "formation_energy_when_neutral_eV": {"from hcp Zr, bcc W and α-S": {"HSE06": 2.4, "r²SCAN+rVV10": 2.25, "rev-vdW-DF2": 2.37}, "on the two limits": "They are lower bounds, since a guest's own compounds with the host's elements may form first, which can raise them by several eV.", "W-rich, with Zr from hcp Zr": {"HSE06": 1.02, "r²SCAN+rVV10": 0.97, "rev-vdW-DF2": 1.12}, "S-rich, with Zr from hcp Zr": {"HSE06": -0.35, "r²SCAN+rVV10": -0.3, "rev-vdW-DF2": -0.12}}, "energy_to_part_it_into_its_two_neutral_defects_eV": {"HSE06": 0.27, "r²SCAN+rVV10": 0.21, "rev-vdW-DF2": 0.15}, "charge_with_the_Fermi_level_at_mid_gap": {"HSE06": "-1", "screened hybrid": "-1", "r²SCAN+rVV10": "-1", "rev-vdW-DF2": "-1"}, "charges_stable_within_the_gap": {"HSE06": [0, -1, -2], "screened hybrid": [1, 0, -1, -2]}, "charge_transition_levels": [{"transition": "(+1/0)", "caution": "Some of these results are doubtful; see the notes after them.", "from_the_vacuum_eV": {"HSE06": -6.27, "screened hybrid": -6.27, "r²SCAN+rVV10": -6.18, "rev-vdW-DF2": -6.17, "r²SCAN+rVV10 with spin–orbit coupling": -6.07}, "above_the_valence_band_eV": {"HSE06": -0.16, "screened hybrid": 0.16, "r²SCAN+rVV10": -0.22, "rev-vdW-DF2": -0.24, "r²SCAN+rVV10 with spin–orbit coupling": -0.35}, "below_the_conduction_band_eV": {"HSE06": 2.52, "screened hybrid": 2.77, "r²SCAN+rVV10": 2.2, "rev-vdW-DF2": 2.11, "r²SCAN+rVV10 with spin–orbit coupling": 2.06}, "notes_on_the_results": {"caution": ["The defect overlaps its images, so this value depends on the cell's size. In r²SCAN+rVV10 it moves by -0.13 eV from Γ to the zone's boundary."]}}, {"transition": "(0/-1)", "from_the_vacuum_eV": {"HSE06": -5.26, "screened hybrid": -5.27, "r²SCAN+rVV10": -5.25, "rev-vdW-DF2": -5.33, "r²SCAN+rVV10 with spin–orbit coupling": -5.21}, "above_the_valence_band_eV": {"HSE06": 0.86, "screened hybrid": 1.16, "r²SCAN+rVV10": 0.71, "rev-vdW-DF2": 0.6, "r²SCAN+rVV10 with spin–orbit coupling": 0.51}, "below_the_conduction_band_eV": {"HSE06": 1.51, "screened hybrid": 1.77, "r²SCAN+rVV10": 1.27, "rev-vdW-DF2": 1.26, "r²SCAN+rVV10 with spin–orbit coupling": 1.2}}, {"transition": "(-1/-2)", "from_the_vacuum_eV": {"HSE06": -4.3, "screened hybrid": -4.3, "r²SCAN+rVV10": -4.26, "rev-vdW-DF2": -4.33, "r²SCAN+rVV10 with spin–orbit coupling": -4.24}, "above_the_valence_band_eV": {"HSE06": 1.81, "screened hybrid": 2.13, "r²SCAN+rVV10": 1.69, "rev-vdW-DF2": 1.6, "r²SCAN+rVV10 with spin–orbit coupling": 1.48}, "below_the_conduction_band_eV": {"HSE06": 0.55, "screened hybrid": 0.8, "r²SCAN+rVV10": 0.29, "rev-vdW-DF2": 0.26, "r²SCAN+rVV10 with spin–orbit coupling": 0.23}}], "agreement_of_the_methods": "HSE06, r²SCAN+rVV10 and rev-vdW-DF2 agree on the sign of the formation energy from the elements, and span 0.15 eV, or 6% of the largest. HSE06, screened hybrid, r²SCAN+rVV10 and rev-vdW-DF2 agree on its charge at mid-gap. From the vacuum, the 4 functionals' (+1/0) levels span 0.10 eV, or 4% of HSE06's gap. From the vacuum, the 4 functionals' (0/-1) levels span 0.08 eV, or 3% of HSE06's gap. From the vacuum, the 4 functionals' (-1/-2) levels span 0.07 eV, or 3% of HSE06's gap.", "states": [{"charge": 1, "method": "HSE06", "net_spin_μB": 3, "structure": "One Zr lies 0.05 Å sideways from a site of W, with 5 S at 2.48 (×3) and 2.51 (×2) Å and 6 W at 3.16, 3.18, 3.24 (×3) and 3.27 Å. A site of S is empty, and around it W–W is 3.19 Å, against 3.16 Å in the perfect sheet. The two sites are 2.40 Å apart.", "largest_moments_μB": ["W 0.59", "Zr 0.39", "W 0.30", "W 0.26", "W 0.24", "W 0.17", "S 0.15"], "Bader_charges_e": ["Zr +1.85"], "one_electron_levels_in_the_gap_eV": {"HSE06": ["1.48: up, empty, 66% on W, 30% on S", "2.10: up, empty, 53% on W, 35% on S, 12% on Zr", "0.38: down, empty, 62% on W, 31% on S, 8% on Zr", "0.65: down, empty, 55% on W, 35% on S, 10% on Zr", "0.76: down, empty, 50% on W, 35% on S, 15% on Zr", "2.03: down, empty, 66% on W, 30% on S"], "r²SCAN+rVV10 with spin–orbit coupling": ["0.03: empty", "0.17: empty", "0.21: empty", "1.01: empty", "1.38: empty", "1.64: empty"]}, "charge_correction_eV": 0.76, "nearest_atoms": ["Zr 0.01 -0.89 -0.04", "S -1.68 -1.86 1.54", "S 1.65 -1.87 1.56", "S -0.01 1.00 -1.64", "S 1.64 -1.91 -1.61", "S -1.67 -1.91 -1.60", "W 1.59 1.87 -0.12", "W -1.60 1.92 -0.16", "S -3.07 0.90 1.46", "S 3.08 0.92 1.50", "S -1.55 3.61 1.49", "S 1.55 3.61 1.50", "W 3.17 -0.91 -0.04", "W 1.63 -3.70 0.00", "W -3.23 -0.95 -0.05", "W -1.65 -3.71 0.00"], "next_states_found": [{"higher_by_eV": {"HSE06": 0.02}, "net_spin_μB": 1, "structure": "One Zr lies 0.06 Å sideways from a site of W, with 5 S at 2.48 (×3) and 2.51 (×2) Å and 6 W at 3.15, 3.17, 3.23, 3.25 (×2) and 3.29 Å. A site of S is empty, and around it W–W is 3.20 Å, against 3.16 Å in the perfect sheet. The two sites are 2.40 Å apart."}]}, {"charge": 0, "method": "HSE06", "net_spin_μB": 2, "structure": "One Zr lies 0.06 Å sideways from a site of W, with 5 S at 2.47 and 2.50 (×4) Å and 6 W at 3.17 (×4) and 3.27 (×2) Å. A site of S is empty, and around it W–W is 3.19 Å, against 3.16 Å in the perfect sheet. The two sites are 2.40 Å apart.", "largest_moments_μB": ["W 0.33", "W 0.33", "Zr 0.31", "W 0.25", "W 0.25", "S 0.13"], "Bader_charges_e": ["Zr +1.83"], "one_electron_levels_in_the_gap_eV": {"HSE06": ["1.66: up, empty, 66% on W, 30% on S", "0.73: down, empty, 52% on W, 37% on S, 11% on Zr", "0.85: down, empty, 53% on W, 32% on S, 14% on Zr", "2.13: down, empty, 67% on W, 30% on S"], "r²SCAN+rVV10 with spin–orbit coupling": ["0.24 (×2): empty", "1.16: empty", "1.44: empty"]}, "nearest_atoms": ["Zr 0.00 -0.88 -0.05", "S -1.66 -1.87 1.55", "S 1.66 -1.87 1.55", "S 0.00 0.99 -1.66", "S 1.65 -1.92 -1.61", "S -1.65 -1.92 -1.61", "W 1.59 1.85 -0.14", "W -1.59 1.85 -0.14", "S 3.08 0.91 1.49", "S -3.08 0.91 1.48", "S -1.55 3.59 1.49", "S 1.55 3.59 1.49", "W 3.18 -0.92 -0.05", "W -3.18 -0.92 -0.05", "W 1.64 -3.71 0.00", "W -1.64 -3.71 -0.01"], "next_states_found": [{"higher_by_eV": {"HSE06": 0.03}, "net_spin_μB": 0, "structure": "One Zr lies 0.06 Å sideways from a site of W, with 5 S at 2.47 and 2.50 (×4) Å and 6 W at 3.17 (×4) and 3.27 (×2) Å. A site of S is empty, and around it W–W is 3.19 Å, against 3.16 Å in the perfect sheet. The two sites are 2.40 Å apart. Its moments are opposed (a broken-symmetry state), so this isn't a true gap between multiplets."}, {"higher_by_eV": {"HSE06": 0.12}, "net_spin_μB": 0, "structure": "One Zr lies 0.18 Å sideways from a site of W, with 5 S at 2.48 and 2.54 (×4) Å and 6 W at 3.02 (×2), 3.19 (×2) and 3.38 (×2) Å. A site of S is empty, and around it W–W is 3.09 Å, against 3.16 Å in the perfect sheet. The two sites are 2.40 Å apart."}]}, {"charge": -1, "method": "HSE06", "net_spin_μB": 1, "structure": "One Zr lies 0.13 Å sideways from a site of W, with 5 S at 2.49 and 2.52 (×4) Å and 6 W at 3.05 (×2), 3.18 (×2) and 3.32 (×2) Å. A site of S is empty, and around it W–W is 3.06 Å, against 3.16 Å in the perfect sheet. The two sites are 2.40 Å apart.", "largest_moments_μB": ["W 0.25", "W 0.25", "Zr 0.11"], "Bader_charges_e": ["Zr +1.82"], "one_electron_levels_in_the_gap_eV": {"HSE06": ["0.15: up, filled, 57% on W, 31% on S, 11% on Zr", "0.21: up, filled, 49% on W, 40% on S, 10% on Zr", "2.29: up, empty, 69% on W, 28% on S", "0.14: down, filled, 62% on W, 31% on S, 7% on Zr", "0.19 (×2): down, filled, 60% on W, 32% on S, 10% on Zr", "0.91: down, empty, 51% on W, 38% on S, 11% on Zr", "2.32: down, empty, 68% on W, 29% on S"], "r²SCAN+rVV10 with spin–orbit coupling": ["0.08: filled", "0.14: filled", "0.38: empty", "1.63 (×2): empty"]}, "charge_correction_eV": 0.8, "nearest_atoms": ["Zr 0.00 -0.85 -0.05", "S 1.65 -1.90 1.54", "S -1.65 -1.90 1.54", "W 1.53 1.79 -0.15", "S 0.00 0.94 -1.78", "W -1.53 1.79 -0.16", "S 1.65 -1.95 -1.61", "S -1.64 -1.95 -1.61", "S 3.04 0.87 1.47", "S -3.04 0.87 1.47", "S -1.52 3.53 1.47", "S 1.52 3.53 1.47", "W 3.18 -0.96 -0.05", "W -3.18 -0.96 -0.05", "W 1.64 -3.74 -0.01", "W -1.64 -3.74 -0.01"]}, {"charge": -2, "method": "HSE06", "net_spin_μB": 0, "structure": "One Zr lies 0.07 Å sideways from a site of W, with 5 S at 2.50 Å and 6 W at 3.09 (×2), 3.17 (×2) and 3.24 (×2) Å. A site of S is empty, and around it W–W is 3.03 Å, against 3.16 Å in the perfect sheet. The two sites are 2.40 Å apart.", "Bader_charges_e": ["Zr +1.81"], "one_electron_levels_in_the_gap_eV": {"HSE06": ["0.18: filled, 65% on W, 30% on S", "0.32: filled, 61% on W, 30% on S, 9% on Zr", "0.35: filled, 56% on W, 32% on S, 12% on Zr", "0.47: filled, 49% on W, 39% on S, 12% on Zr"], "r²SCAN+rVV10 with spin–orbit coupling": ["0.10 (×2): filled", "0.27 (×2): filled", "0.33 (×2): filled"]}, "charge_correction_eV": 3.18, "nearest_atoms": ["Zr 0.00 -0.88 -0.08", "S -1.63 -1.86 1.55", "S 1.63 -1.86 1.55", "W 1.51 1.82 -0.15", "W -1.51 1.82 -0.16", "S 1.64 -1.91 -1.64", "S -1.64 -1.91 -1.64", "S 0.00 0.96 -1.78", "S 3.04 0.90 1.47", "S -3.04 0.90 1.47", "S -1.52 3.56 1.48", "S 1.52 3.56 1.48", "W 3.17 -0.94 -0.05", "W -3.17 -0.94 -0.05", "W 1.60 -3.70 -0.01", "W -1.60 -3.70 -0.02"]}], "run_times": ["r²SCAN+rVV10 single point in our DFT code (48 atoms): 13 s on 4 vCPUs (AMD EPYC).", "r²SCAN+rVV10 rough relaxations of the search, up to eight in turn, in our DFT code, 15 runs (47 atoms): 41 to 2,654 s each on 4 vCPUs (AMD EPYC, Intel Xeon).", "relaxations with a learned potential, and not DFT (47 atoms): 8 s on one shared H100.", "relaxations with the learned potential PET-MAD, and not DFT (47 atoms): 100 s on 16 vCPUs (AMD EPYC).", "r²SCAN+rVV10 single point in our DFT code, 6 runs (107 to 108 atoms): 21 to 143 s each on 16 vCPUs (AMD EPYC, Intel Xeon).", "r²SCAN+rVV10 relaxation in our DFT code, 9 runs (107 atoms): 32 to 197 s each on 16 vCPUs (AMD EPYC, Intel Xeon).", "HSE06 single point in our DFT code (108 atoms): 15 s on one H200.", "HSE06 relaxation in our DFT code, 7 runs (107 atoms): 165 to 910 s each on 16 vCPUs (AMD EPYC, Intel Xeon).", "HSE06 relaxation in our DFT code (107 atoms): 22 s on one H100.", "HSE06 relaxation in our DFT code (107 atoms): 11 s on one H200.", "HSE06 search for a lower electronic state in our DFT code (107 atoms): 499 s on 32 vCPUs (AMD EPYC).", "screened hybrid single point in our DFT code (108 atoms): 20 s on one H200.", "screened hybrid single point with a search for a lower electronic state in our DFT code (107 atoms): 1,552 s on 32 vCPUs (Intel Xeon).", "rev-vdW-DF2 single point in our DFT code (108 atoms): 19 s on 16 vCPUs (AMD EPYC).", "rev-vdW-DF2 relaxation with a search for a lower electronic state in our DFT code, 5 runs (107 atoms): 84 to 668 s each on 16 vCPUs (AMD EPYC, Intel Xeon).", "HSE06 search for a lower electronic state in our DFT code, 4 runs (107 atoms): 27 to 39 s each on one H200.", "r²SCAN+rVV10 search for a lower electronic state in our DFT code, 5 runs (107 atoms): 125 to 458 s each on 16 vCPUs (AMD EPYC, Intel Xeon).", "screened hybrid single point with a search for a lower electronic state in our DFT code, 4 runs (107 atoms): 35 to 76 s each on one H200.", "r²SCAN+rVV10 spin–orbit single point in our DFT code (108 atoms): 9 s on one H200.", "r²SCAN+rVV10 spin–orbit single point with a search for a lower electronic state in our DFT code, 4 runs (107 atoms): 16 to 38 s each on one H200."]}